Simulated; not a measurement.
{"property": "how strain changes a hop's barrier", "host": "polar Hf0.5Zr0.5O2 with its cations ordered", "formula": "HfZrO4", "defect": "an interstitial Co", "symbol": "Co_i", "method": "Plane-wave PAW DFT, in a supercell of 144 sites with one k-point away from Γ, Gaussian smearing of 0.01 eV and no symmetry, at 0 K and without vibrations, dispersion or spin–orbit coupling. The starts are the lowest form and the highest saddle of the lowest path for long-range travel that a search with elastic bands had found in r²SCAN, without strain and with an older build. r²SCAN relaxed the atoms to 0.005 eV/Å without strain, and to 0.01 at each strain of the series. The saddle, to twice those forces, came from a minimum-mode search that tested its curvature and order once but not its ends, and was mostly followed by relaxations across that mode and our own Newton steps along it. HSE06 and PBEsol each moved the atoms again, without strain. Each method has its own lattice and elastic constants, and its cutoff's middle is 570 eV in r²SCAN, 510 eV in HSE06 and 510 eV in PBEsol. Each relaxed cell was searched for lower electronic states, with an open shell's net spin held. A strained one starts from the unstrained structure and magnetic order, so another form may come lower under strain. Dipoles come from the stress less the perfect supercell's, averaged over the defect's own symmetry.", "known_error": "This kind missed its check against measurements. The main methods missed five measured migration volumes, all small, by 93% of their mean size on average. Only one was in a host with a gap, germanium, where r²SCAN has the right sign but over twice the size. No saddle's anisotropy was checked. A migration volume can depend on the supercell's size, mostly in oxides and Ge. In r²SCAN a larger supercell changed 13 of 77 migration volumes by over 10% and 0.5 Å³, with a median of 19% among those. Ten of them were among the 32 in oxides, and two among the five in Ge.", "definitions": "Strain and stress are positive in tension. The conventional cell's a lies along x and its b in the plane of x and y, and tensors are listed as xx, yy, zz, yz, xz and xy. The elastic dipole is minus the formation energy's slope in the strain, with the atoms' chemical potentials fixed. The relaxation volume is that energy's slope in the pressure, where 1 Å³ is 6.24 meV/GPa. It's the crystal's change of volume at a fixed number of sites. An atom's listed neighbours are only its nearest, and may leave out bonds that are over about a tenth longer. The barrier is the saddle's energy over the lowest form's, which needn't lie beside it, and leaves out the defect's formation. The migration dipole is the saddle's less the mean over the lowest form's orientations, and a positive migration volume means that pressure raises the barrier. Under biaxial strain the crystal is a film on the named plane with a free face, and under uniaxial stress a bar along the named direction with free sides, both by linear elasticity.", "notes": ["Another saddle on the path lay within 0.15 eV of this one, and could become the highest under strain.", "Another form lay within 0.15 eV of the lowest, and could fall below it under strain.", "This charge needn't be the stable one at a given Fermi level.", "Without strain, one such path runs only along one line, or any equivalent one, and the search found none as low that spreads further.", "All the methods share a supercell and k-point that needn't have the host's symmetry. Where an unpaired electron has nearly equal orbitals to choose from, that can pick one or turn the dipole.", "At some strains the program doubted the state or energy of the saddle (changed_orbitals)."], "host_crystal": {"space_group": "Pc", "a_b_c_Å": {"r²SCAN": [5.265, 5.051, 5.078], "HSE06": [5.256, 5.046, 5.072], "PBEsol": [5.242, 5.034, 5.056]}, "β_in_r²SCAN_degrees": 90.2, "volume_per_atom_Å3": {"r²SCAN": 11.25, "HSE06": 11.21, "PBEsol": 11.12}, "bulk_modulus_GPa": {"r²SCAN": 214, "HSE06": 215, "PBEsol": 215}, "elastic_constants_in_r²SCAN_GPa": {"C11": 374, "C12": 143, "C13": 108, "C15": -1, "C22": 404, "C23": 130, "C25": 3, "C33": 395, "C35": 2, "C44": 92, "C46": -2, "C55": 89, "C66": 130}, "band_gap_eV": {"r²SCAN": 4.47, "HSE06": 5.63, "PBEsol": 3.93}, "gap_under_pressure_meV_per_GPa": {"r²SCAN": 13.0, "HSE06": 10.9, "PBEsol": 14.0}}, "lowest_form": {"charge": 0, "net_spin_μB": 1, "structure_in_r²SCAN": {"point_group_within_0.04_Å": "1", "in_words": "One Co lies between the sites, with 5 O at 1.91 to 2.10 Å, 2 Zr at 2.42 to 2.50 Å and 1 Hf at 2.57 Å. The largest moments, in μB, are 1.24 on Co.", "nearest_atoms_Å": ["Co 0.00 0.00 0.00", "O 1.37 -0.76 -1.10", "O -0.86 1.40 1.09", "O -0.12 -1.27 1.64", "O -1.36 -1.32 -0.89", "O -0.62 1.35 -1.48", "Zr -2.38 0.40 -0.17", "Zr 0.45 -2.45 -0.20", "Hf 0.83 0.46 2.39"]}, "Bader_charges_and_volumes_in_r²SCAN": "Co +0.48 e and 9.5 Å³; the perfect host's Hf +2.73 e and 9.8 Å³; the perfect host's O -1.36 e and 12.0 Å³; the perfect host's Zr +2.70 e and 9.9 Å³", "elastic_dipole_eV": {"r²SCAN": [12.6, 11.0, 11.6, 1.0, 1.8, 0.0], "HSE06": [12.5, 11.2, 11.8, 0.9, 2.0, 0.0], "PBEsol": [12.1, 10.3, 10.8, 0.9, 1.7, -0.1]}, "relaxation_volume_Å3": {"r²SCAN": 8.8, "HSE06": 8.8, "PBEsol": 8.3}}, "saddle": {"charge": 0, "net_spin_μB": 1, "structure_in_r²SCAN": {"point_group_within_0.04_Å": "1", "in_words": "One Co lies between the sites, with 3 O at 1.85 to 1.97 Å, 1 Hf at 2.33 Å and 1 Zr at 2.34 Å. The host's other largest moves are O by 0.47 Å, O by 0.44 Å and Hf by 0.39 Å. The largest moments, in μB, are 0.92 on Co.", "nearest_atoms_Å": ["Co 0.00 0.00 0.00", "O 0.98 1.48 0.50", "O -0.19 -1.76 -0.54", "O -1.86 0.59 0.27", "Hf 1.97 -0.40 1.17", "Zr -1.42 -0.51 -1.79"]}, "Bader_charges_and_volumes_in_r²SCAN": "Co +0.39 e and 11.0 Å³", "elastic_dipole_eV": {"r²SCAN": [20.4, 18.3, 18.7, 1.5, 6.8, 0.8], "HSE06": [21.0, 18.8, 19.1, 1.6, 7.4, 0.7], "PBEsol": [19.1, 15.9, 17.3, 1.3, 6.1, 1.0]}, "relaxation_volume_Å3": {"r²SCAN": 14.3, "HSE06": 14.6, "PBEsol": 13.0}}, "hop": {"largest_moves_between_its_ends": "Co by (-1.5, 0.0, 2.5) Å", "barrier_eV": {"r²SCAN": 1.67, "HSE06": 1.74, "PBEsol": 1.67}, "migration_dipole_eV": {"r²SCAN": [7.8, 7.4, 7.1, 1.5, 5.0, 0.8], "HSE06": [8.5, 7.6, 7.3, 1.6, 5.4, 0.7], "PBEsol": [7.0, 5.6, 6.4, 1.3, 4.4, 1.0]}, "migration_volume_Å3": {"r²SCAN": 5.5, "HSE06": 5.7, "PBEsol": 4.7}, "slopes_of_the_barrier": {"meV_per_%_of_biaxial_strain": {"(0 0 1)": {"r²SCAN": -109, "HSE06": -117, "PBEsol": -84}}, "meV_per_%_of_strain_under_uniaxial_stress": {"[1 0 0]": {"r²SCAN": -45, "HSE06": -52, "PBEsol": -40}}}, "classical_rates_with_an_assumed_prefactor_of_1e13_per_s": {"at_400_°C": {"log10_of_hops_per_s": {"r²SCAN": 0.5, "HSE06": 0.0, "PBEsol": 0.5}, "factor_at_1_GPa_of_pressure": {"r²SCAN": 0.55, "HSE06": 0.54, "PBEsol": 0.6}, "range_of_the_methods_in_decades": 0.5}}}, "agreement_of_the_methods": "Each of the defect's volumes and slopes has 3 methods. Of the 5 that aren't close to zero, they agree on every sign, and their range is a median 18% of the largest size.", "series_in_r²SCAN": {"hydrostatic_pressure": {"volume_change_%": [-1.5, 0.0, 1.5], "pressure_GPa": [3.35, 0.0, -3.07], "lowest_form": {"change_in_formation_energy_meV": [182, 0, -171], "mean_distance_from_Co_to_its_5_nearest_O_Å": [2.024, 2.03, 2.037]}, "saddle": {"change_in_formation_energy_meV": [291, 0, -283], "mean_distance_from_Co_to_its_3_nearest_O_Å": [1.883, 1.893, 1.904]}, "barrier_eV": [1.784, 1.675, 1.563]}, "biaxial_strain_on_(0 0 1)": {"strain_%": [-2.0, -1.0, 0.0, 1.0, 2.0], "stress_GPa": [-10.07, -4.84, 0.0, 4.34, 8.03], "volume_change_per_unit_strain": 1.4, "lowest_form": {"change_in_formation_energy_meV": [342, 169, 0, -162, -317], "mean_distance_from_Co_to_its_5_nearest_O_Å": [2.021, 2.025, 2.03, 2.036, 2.044]}, "saddle": {"change_in_formation_energy_meV": [544, 274, 0, -276, -551], "mean_distance_from_Co_to_its_3_nearest_O_Å": [1.866, 1.878, 1.893, 1.908, 1.926]}, "barrier_eV": [1.877, 1.78, 1.675, 1.561, 1.441]}, "uniaxial_stress_along_[1 0 0]": {"strain_%": [-1.0, 0.0, 1.0], "stress_GPa": [-3.23, 0.0, 3.01], "volume_change_per_unit_strain": 0.53, "lowest_form": {"change_in_formation_energy_meV": [73, 0, -73], "mean_distance_from_Co_to_its_5_nearest_O_Å": [2.03, 2.03, 2.03]}, "saddle": {"change_in_formation_energy_meV": [116, 0, -120], "mean_distance_from_Co_to_its_3_nearest_O_Å": [1.888, 1.893, 1.898]}, "barrier_eV": [1.718, 1.675, 1.628]}}, "run_times": ["r²SCAN relaxation and search for lower states of the perfect supercell, in the DFT code (144 atoms): 185 s on 8 vCPUs (AMD EPYC).", "r²SCAN relaxation and search for lower states, in the DFT code (145 atoms): 561 s on 8 vCPUs (Intel Xeon).", "r²SCAN relaxations and searches for lower states under strain of the perfect supercell, in the DFT code, 3 runs (144 atoms): 378 to 863 s each on 8 vCPUs (AMD EPYC).", "r²SCAN relaxations and searches for lower states under strain, in the DFT code (145 atoms): 2,823 s on 8 vCPUs (AMD EPYC).", "r²SCAN saddle search and search for lower states, in the DFT code (145 atoms): 7,061 s on 8 vCPUs (Intel Xeon).", "r²SCAN saddle searches and searches for lower states under strain, in the DFT code (145 atoms): 13,008 s on 8 vCPUs (AMD EPYC).", "HSE06 relaxation and search for lower states of the perfect supercell, in the DFT code (144 atoms): 38 s on one H100.", "HSE06 relaxation and search for lower states, in the DFT code (145 atoms): 1,376 s on 16 vCPUs (AMD EPYC).", "HSE06 saddle search and search for lower states, in the DFT code (145 atoms): 6,276 s on 16 vCPUs (AMD EPYC 9755).", "PBEsol relaxation and search for lower states of the perfect supercell, in the DFT code (144 atoms): 92 s on 8 vCPUs (AMD EPYC).", "PBEsol relaxation and search for lower states, in the DFT code (145 atoms): 194 s on 8 vCPUs (AMD EPYC).", "PBEsol saddle search and search for lower states, in the DFT code (145 atoms): 1,311 s on 8 vCPUs (AMD EPYC 9755)."]}